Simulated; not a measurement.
{"material": "amorphous B₀.₅Ga₀.₅O₁.₀₉N₀.₂₇ on 4H-SiC", "family": "amorphous insulators on GaN and silicon carbide", "design": {"channel": "4H-SiC", "host": "Ga", "guest": "B", "share": 0.5, "nitrogen": 0.2}, "what": "one periodic stack of amorphous B₀.₅Ga₀.₅O₁.₀₉N₀.₂₇ and 4H-SiC(0001), with two interfaces", "formula": "Ga26B26C120H24N16O66Si120", "method": "Quenched from the melt with the learned potential PET-MAD, and partly relaxed in r²SCAN with the channel's inner planes held. The barriers use this stack's line-up, HSE06 edges for the channel, and dielectric-dependent PBE0 edges for the vibrating glass. The channel is two mirrored halves, whose backs are capped with hydrogen and face each other across a gap.", "check_against_measurements": {"summary": "Barriers for holes were compared with 18 photoemission values from three groups, mostly of simple oxides on GaN. A change of insulator within one group's values was 0.63 eV off, against 1.03 eV for predicting no change, but among the metal oxides alone it was hardly better than predicting no change. Barriers for electrons failed the same check (1.6 eV off, no better than no change), and oxynitrides, the interface's own dipole and the other properties are unchecked.", "properties": {"barrier for holes": {"bar": "missed, with an error in a change of 0.63 eV, where 0.5 was allowed and predicting no change gives 1.03", "least_change_taken_as_resolved": "0.65 eV"}}, "failed": {"barrier for electrons": "an error in a change of 1.63 eV, against a bar of 0.50 and 1.60 for predicting no change"}}, "known_limit": "Against 12 measured cases on GaN and SiC, ten of this method's conduction edges were within about 0.8 eV, as often high as low. MgO's was about 3 eV too low, and that of an oxide of Al and Ti 1.5 eV too high. So a change in the barrier for electrons between insulators was no better than predicting none.", "caveats": ["By our own rule, a cell is partly crystallised if its cations' strongest Bragg peak is over half a perfect crystal's. Glassy ones have 0.15 to 0.4 of it, and some lie between.", "The hybrid's gaps of these glasses can miss those of real films by about 2 eV either way. Silica's is 9.9 eV against a measured 8.9 (Afanas'ev and Stesmans, 2000), and MgO's barriers on GaN are 2.3 eV for holes and 0.1 for electrons, against a measured 1.2 and 2.8 (Supardan and colleagues, 2019)."], "quench_ps": 13.8, "partly_crystallised": false, "strongest_bragg_peak_of_the_cations": 0.182, "barriers_ev": {"electrons": -0.168, "holes": 2.621}, "r2scan_gap_at_one_k_point_ev": 2.17, "largest_force_left_ev_angstrom": 0.223, "structure_from_learned_potential": {"lattice_angstrom": [[9.228, 5.328, 0.0], [-9.228, 5.328, 0.0], [0.0, 0.0, 45.706]], "sites_fractional": [["Si", 0.9962, 0.4984, 0.5988], ["Si", 0.1642, 0.829, 0.5999], ["Si", 0.0041, 0.0033, 0.5989], ["Si", 0.1623, 0.3358, 0.6001], ["Si", 0.3335, 0.669, 0.5994], ["Si", 0.3265, 0.1646, 0.5976], ["Si", 0.4973, 0.5003, 0.6007], ["Si", 0.6693, 0.8374, 0.6032], ["Si", 0.4979, 0.0029, 0.5985], ["Si", 0.659, 0.3246, 0.599], ["Si", 0.8308, 0.6658, 0.599], ["Si", 0.8304, 0.1669, 0.5992], ["C", 0.1647, 0.6645, 0.5857], ["C", 0.3277, 0.9971, 0.585], ["C", 0.1641, 0.1703, 0.5847], ["C", 0.3319, 0.5014, 0.5861], ["C", 0.5015, 0.8352, 0.587], ["C", 0.4963, 0.3328, 0.5861], ["C", 0.6651, 0.6687, 0.5873], ["C", 0.8342, 0.0002, 0.5868], ["C", 0.6646, 0.1646, 0.5844], ["C", 0.828, 0.497, 0.5864], ["C", 0.9992, 0.8324, 0.5861], ["C", 0.9967, 0.3337, 0.5853], ["Si", 0.1666, 0.6662, 0.5444], ["Si", 0.3319, 0.999, 0.5442], ["Si", 0.1659, 0.1676, 0.5441], ["Si", 0.333, 0.5002, 0.5448], ["Si", 0.5009, 0.8336, 0.5451], ["Si", 0.4994, 0.3335, 0.5446], ["Si", 0.6662, 0.6675, 0.5453], ["Si", 0.8331, 0.9996, 0.5451], ["Si", 0.6664, 0.1663, 0.544], ["Si", 0.8321, 0.4991, 0.5446], ["Si", 0.0002, 0.8334, 0.5446], ["Si", 0.9996, 0.3334, 0.5444], ["C", 0.1667, 0.5, 0.5308], ["C", 0.3333, 0.8333, 0.5308], ["C", 0.1667, 1.0, 0.5308], ["C", 0.3333, 0.3333, 0.5308], ["C", 0.5, 0.6667, 0.5308], ["C", 0.5, 0.1667, 0.5308], ["C", 0.6667, 0.5, 0.5308], ["C", 0.8333, 0.8333, 0.5308], ["C", 0.6667, 1.0, 0.5308], ["C", 0.8333, 0.3333, 0.5308], ["C", 0.0, 0.6667, 0.5308], ["C", 0.0, 0.1667, 0.5308], ["Si", 0.1667, 0.5, 0.4894], ["Si", 0.3333, 0.8333, 0.4894], ["Si", 0.1667, 1.0, 0.4894], ["Si", 0.3333, 0.3333, 0.4894], ["Si", 0.5, 0.6667, 0.4894], ["Si", 0.5, 0.1667, 0.4894], ["Si", 0.6667, 0.5, 0.4894], ["Si", 0.8333, 0.8333, 0.4894], ["Si", 0.6667, 1.0, 0.4894], ["Si", 0.8333, 0.3333, 0.4894], ["Si", 0.0, 0.6667, 0.4894], ["Si", 0.0, 0.1667, 0.4894], ["C", 0.1667, 0.6667, 0.4756], ["C", 0.3333, 0.0, 0.4756], ["C", 0.1667, 0.1667, 0.4756], ["C", 0.3333, 0.5, 0.4756], ["C", 0.5, 0.8333, 0.4756], ["C", 0.5, 0.3333, 0.4756], ["C", 0.6667, 0.6667, 0.4756], ["C", 0.8333, 0.0, 0.4756], ["C", 0.6667, 0.1667, 0.4756], ["C", 0.8333, 0.5, 0.4756], ["C", 0.0, 0.8333, 0.4756], ["C", 0.0, 0.3333, 0.4756], ["Si", 0.1667, 0.6667, 0.4343], ["Si", 0.3333, 0.0, 0.4343], ["Si", 0.1667, 0.1667, 0.4343], ["Si", 0.3333, 0.5, 0.4343], ["Si", 0.5, 0.8333, 0.4343], ["Si", 0.5, 0.3333, 0.4343], ["Si", 0.6667, 0.6667, 0.4343], ["Si", 0.8333, 0.0, 0.4343], ["Si", 0.6667, 0.1667, 0.4343], ["Si", 0.8333, 0.5, 0.4343], ["Si", 0.0, 0.8333, 0.4343], ["Si", 0.0, 0.3333, 0.4343], ["C", 1.0, 0.5, 0.4207], ["C", 0.1667, 0.8333, 0.4207], ["C", 0.0, 0.0, 0.4207], ["C", 0.1667, 0.3333, 0.4207], ["C", 0.3333, 0.6667, 0.4207], ["C", 0.3333, 0.1667, 0.4207], ["C", 0.5, 0.5, 0.4207], ["C", 0.6667, 0.8333, 0.4207], ["C", 0.5, 1.0, 0.4207], ["C", 0.6667, 0.3333, 0.4207], ["C", 0.8333, 0.6667, 0.4207], ["C", 0.8333, 0.1667, 0.4207], ["Si", 1.0, 0.5, 0.3792], ["Si", 0.1667, 0.8333, 0.3792], ["Si", 0.0, 0.0, 0.3792], ["Si", 0.1667, 0.3333, 0.3792], ["Si", 0.3333, 0.6667, 0.3792], ["Si", 0.3333, 0.1667, 0.3792], ["Si", 0.5, 0.5, 0.3792], ["Si", 0.6667, 0.8333, 0.3792], ["Si", 0.5, 1.0, 0.3792], ["Si", 0.6667, 0.3333, 0.3792], ["Si", 0.8333, 0.6667, 0.3792], ["Si", 0.8333, 0.1667, 0.3792], ["C", 0.1667, 0.6667, 0.3654], ["C", 0.3333, 0.0, 0.3654], ["C", 0.1667, 0.1667, 0.3654], ["C", 0.3333, 0.5, 0.3654], ["C", 0.5, 0.8333, 0.3654], ["C", 0.5, 0.3333, 0.3654], ["C", 0.6667, 0.6667, 0.3654], ["C", 0.8333, 0.0, 0.3654], ["C", 0.6667, 0.1667, 0.3654], ["C", 0.8333, 0.5, 0.3654], ["C", 0.0, 0.8333, 0.3654], ["C", 0.0, 0.3333, 0.3654], ["H", 0.1667, 0.6667, 0.342], ["H", 0.3333, 0.0, 0.342], ["H", 0.1667, 0.1667, 0.342], ["H", 0.3333, 0.5, 0.342], ["H", 0.5, 0.8333, 0.342], ["H", 0.5, 0.3333, 0.342], ["H", 0.6667, 0.6667, 0.342], ["H", 0.8333, 0.0, 0.342], ["H", 0.6667, 0.1667, 0.342], ["H", 0.8333, 0.5, 0.342], ["H", 0.0, 0.8333, 0.342], ["H", 0.0, 0.3333, 0.342], ["Si", 0.0041, 0.5124, 0.0], ["Si", 0.1671, 0.8332, 0.0026], ["Si", 0.9974, 0.0011, 0.9989], ["Si", 0.1618, 0.332, 0.9989], ["Si", 0.3373, 0.6692, 0.0006], ["Si", 0.3286, 0.163, 0.9995], ["Si", 0.4968, 0.4983, 0.9999], ["Si", 0.6591, 0.8296, 0.0001], ["Si", 0.5018, 0.003, 0.9996], ["Si", 0.6664, 0.3348, 0.0002], ["Si", 0.8338, 0.6724, 0.9999], ["Si", 0.831, 0.1738, 0.9981], ["C", 0.1711, 0.6691, 0.0151], ["C", 0.3345, 0.0011, 0.0138], ["C", 0.164, 0.1665, 0.0132], ["C", 0.331, 0.4988, 0.0132], ["C", 0.4994, 0.8363, 0.0145], ["C", 0.4972, 0.3312, 0.0132], ["C", 0.6638, 0.6667, 0.0142], ["C", 0.8289, 0.0022, 0.0115], ["C", 0.6666, 0.1696, 0.0136], ["C", 0.8326, 0.5036, 0.0135], ["C", 0.9999, 0.8368, 0.0142], ["C", 0.9975, 0.3377, 0.0127], ["Si", 0.1676, 0.6665, 0.0557], ["Si", 0.3339, 0.0005, 0.0551], ["Si", 0.1663, 0.1666, 0.0547], ["Si", 0.3328, 0.4996, 0.0547], ["Si", 0.4999, 0.8339, 0.0553], ["Si", 0.4994, 0.3329, 0.0548], ["Si", 0.6661, 0.6666, 0.0551], ["Si", 0.8325, 0.0007, 0.0542], ["Si", 0.6671, 0.1673, 0.055], ["Si", 0.8331, 0.5005, 0.0549], ["Si", 0.9996, 0.834, 0.0552], ["Si", 0.9993, 0.334, 0.0544], ["C", 0.1667, 0.5, 0.0687], ["C", 0.3333, 0.8333, 0.0687], ["C", 0.1667, 1.0, 0.0687], ["C", 0.3333, 0.3333, 0.0687], ["C", 0.5, 0.6667, 0.0687], ["C", 0.5, 0.1667, 0.0687], ["C", 0.6667, 0.5, 0.0687], ["C", 0.8333, 0.8333, 0.0687], ["C", 0.6667, 1.0, 0.0687], ["C", 0.8333, 0.3333, 0.0687], ["C", 0.0, 0.6667, 0.0687], ["C", 0.0, 0.1667, 0.0687], ["Si", 0.1667, 0.5, 0.1102], ["Si", 0.3333, 0.8333, 0.1102], ["Si", 0.1667, 1.0, 0.1102], ["Si", 0.3333, 0.3333, 0.1102], ["Si", 0.5, 0.6667, 0.1102], ["Si", 0.5, 0.1667, 0.1102], ["Si", 0.6667, 0.5, 0.1102], ["Si", 0.8333, 0.8333, 0.1102], ["Si", 0.6667, 1.0, 0.1102], ["Si", 0.8333, 0.3333, 0.1102], ["Si", 0.0, 0.6667, 0.1102], ["Si", 0.0, 0.1667, 0.1102], ["C", 0.1667, 0.6667, 0.124], ["C", 0.3333, 0.0, 0.124], ["C", 0.1667, 0.1667, 0.124], ["C", 0.3333, 0.5, 0.124], ["C", 0.5, 0.8333, 0.124], ["C", 0.5, 0.3333, 0.124], ["C", 0.6667, 0.6667, 0.124], ["C", 0.8333, 0.0, 0.124], ["C", 0.6667, 0.1667, 0.124], ["C", 0.8333, 0.5, 0.124], ["C", 0.0, 0.8333, 0.124], ["C", 0.0, 0.3333, 0.124], ["Si", 0.1667, 0.6667, 0.1653], ["Si", 0.3333, 0.0, 0.1653], ["Si", 0.1667, 0.1667, 0.1653], ["Si", 0.3333, 0.5, 0.1653], ["Si", 0.5, 0.8333, 0.1653], ["Si", 0.5, 0.3333, 0.1653], ["Si", 0.6667, 0.6667, 0.1653], ["Si", 0.8333, 0.0, 0.1653], ["Si", 0.6667, 0.1667, 0.1653], ["Si", 0.8333, 0.5, 0.1653], ["Si", 0.0, 0.8333, 0.1653], ["Si", 0.0, 0.3333, 0.1653], ["C", 1.0, 0.5, 0.1789], ["C", 0.1667, 0.8333, 0.1789], ["C", 0.0, 0.0, 0.1789], ["C", 0.1667, 0.3333, 0.1789], ["C", 0.3333, 0.6667, 0.1789], ["C", 0.3333, 0.1667, 0.1789], ["C", 0.5, 0.5, 0.1789], ["C", 0.6667, 0.8333, 0.1789], ["C", 0.5, 1.0, 0.1789], ["C", 0.6667, 0.3333, 0.1789], ["C", 0.8333, 0.6667, 0.1789], ["C", 0.8333, 0.1667, 0.1789], ["Si", 1.0, 0.5, 0.2204], ["Si", 0.1667, 0.8333, 0.2204], ["Si", 0.0, 0.0, 0.2204], ["Si", 0.1667, 0.3333, 0.2204], ["Si", 0.3333, 0.6667, 0.2204], ["Si", 0.3333, 0.1667, 0.2204], ["Si", 0.5, 0.5, 0.2204], ["Si", 0.6667, 0.8333, 0.2204], ["Si", 0.5, 1.0, 0.2204], ["Si", 0.6667, 0.3333, 0.2204], ["Si", 0.8333, 0.6667, 0.2204], ["Si", 0.8333, 0.1667, 0.2204], ["C", 0.1667, 0.6667, 0.2341], ["C", 0.3333, 0.0, 0.2341], ["C", 0.1667, 0.1667, 0.2341], ["C", 0.3333, 0.5, 0.2341], ["C", 0.5, 0.8333, 0.2341], ["C", 0.5, 0.3333, 0.2341], ["C", 0.6667, 0.6667, 0.2341], ["C", 0.8333, 0.0, 0.2341], ["C", 0.6667, 0.1667, 0.2341], ["C", 0.8333, 0.5, 0.2341], ["C", 0.0, 0.8333, 0.2341], ["C", 0.0, 0.3333, 0.2341], ["H", 0.1667, 0.6667, 0.2576], ["H", 0.3333, 0.0, 0.2576], ["H", 0.1667, 0.1667, 0.2576], ["H", 0.3333, 0.5, 0.2576], ["H", 0.5, 0.8333, 0.2576], ["H", 0.5, 0.3333, 0.2576], ["H", 0.6667, 0.6667, 0.2576], ["H", 0.8333, 0.0, 0.2576], ["H", 0.6667, 0.1667, 0.2576], ["H", 0.8333, 0.5, 0.2576], ["H", 0.0, 0.8333, 0.2576], ["H", 0.0, 0.3333, 0.2576], ["O", 0.1984, 0.4281, 0.9164], ["O", 0.3133, 0.6951, 0.7598], ["O", 0.6719, 0.9773, 0.8089], ["O", 0.0996, 0.2027, 0.7009], ["O", 0.6815, 0.5218, 0.8261], ["O", 0.2214, 0.3082, 0.7931], ["Ga", 0.2934, 0.3259, 0.7099], ["N", 0.0237, 0.5442, 0.9626], ["N", 0.608, 0.2338, 0.9058], ["O", 0.8387, 0.6658, 0.6352], ["B", 0.1153, 0.0179, 0.8231], ["O", 0.0274, 0.7381, 0.7835], ["O", 0.9266, 0.1342, 0.7492], ["O", 0.6332, 0.2908, 0.6341], ["B", 0.7904, 0.5032, 0.8357], ["Ga", 0.6195, 0.3486, 0.6919], ["Ga", 0.3174, 0.9149, 0.846], ["O", 0.68, 0.2409, 0.8302], ["B", 0.5729, 0.9499, 0.711], ["O", 0.7031, 0.7123, 0.6961], ["O", 0.461, 0.1462, 0.7411], ["O", 0.6646, 0.3353, 0.9635], ["B", 0.3882, 0.2007, 0.7564], ["O", 0.0365, 0.0106, 0.6349], ["N", 0.8189, 0.8429, 0.9035], ["B", 0.5068, 0.1555, 0.8862], ["O", 0.6547, 0.0135, 0.9074], ["B", 0.2151, 0.8832, 0.9209], ["O", 0.5139, 0.8458, 0.7316], ["O", 0.367, 0.6806, 0.9647], ["Ga", 0.801, 0.9971, 0.8903], ["O", 0.4369, 0.7517, 0.8058], ["B", 0.4344, 0.7145, 0.7441], ["O", 0.338, 0.6773, 0.6363], ["O", 0.2922, 0.8233, 0.6926], ["O", 0.4334, 0.4435, 0.8195], ["O", 0.1844, 0.0674, 0.6773], ["Ga", 0.5305, 0.5914, 0.7074], ["O", 0.2707, 0.2074, 0.7432], ["O", 0.9889, 0.9968, 0.9633], ["O", 0.0942, 0.7754, 0.7239], ["B", 0.0917, 0.6875, 0.9503], ["Ga", 0.0646, 0.0613, 0.7568], ["O", 0.6879, 0.5211, 0.9094], ["O", 0.252, 0.2387, 0.9245], ["Ga", 0.8793, 0.8381, 0.9411], ["O", 0.5001, 0.4946, 0.9641], ["O", 0.8057, 0.4921, 0.6836], ["B", 0.996, 0.1045, 0.8577], ["Ga", 0.4667, 0.8564, 0.9031], ["B", 0.8002, 0.0726, 0.8233], ["O", 0.9243, 0.3722, 0.907], ["N", 0.5473, 0.6102, 0.8589], ["O", 0.4898, 0.3982, 0.7062], ["O", 0.971, 0.7891, 0.6816], ["Ga", 0.6659, 0.5045, 0.9495], ["Ga", 0.0176, 0.5685, 0.7831], ["O", 0.5715, 0.9116, 0.6817], ["O", 0.1615, 0.8125, 0.9673], ["O", 0.9869, 0.4949, 0.6355], ["N", 0.1804, 0.4586, 0.8531], ["Ga", 0.8892, 0.1355, 0.7092], ["B", 0.5479, 0.1574, 0.6489], ["B", 0.0822, 0.8598, 0.7993], ["B", 0.5576, 0.5254, 0.8356], ["B", 0.5244, 0.9036, 0.8086], ["B", 0.6139, 0.1868, 0.7395], ["O", 0.3007, 0.1494, 0.6332], ["O", 0.8273, 0.2016, 0.9611], ["B", 0.0957, 0.0696, 0.6987], ["O", 0.0764, 0.5927, 0.6924], ["N", 0.6895, 0.8479, 0.6406], ["N", 0.1393, 0.3231, 0.9624], ["O", 0.842, 0.5118, 0.8623], ["O", 0.1111, 0.7324, 0.9212], ["B", 0.1618, 0.731, 0.7034], ["O", 0.8244, 0.0012, 0.6806], ["O", 0.4668, 0.6084, 0.7438], ["N", 0.8292, 0.6737, 0.9627], ["N", 0.1568, 0.3476, 0.6376], ["N", 0.4904, 0.0169, 0.6354], ["B", 0.208, 0.3303, 0.9353], ["B", 0.3586, 0.3325, 0.7998], ["B", 0.0229, 0.8357, 0.7098], ["O", 0.3874, 0.7956, 0.8645], ["O", 0.7008, 0.3302, 0.7275], ["O", 0.6645, 0.1827, 0.7697], ["B", 0.3116, 0.6737, 0.7888], ["O", 0.1788, 0.572, 0.8006], ["Ga", 0.9848, 0.3259, 0.6533], ["O", 0.1769, 0.9891, 0.9232], ["O", 0.006, 0.1616, 0.8857], ["O", 0.5176, 0.0109, 0.9641], ["O", 0.9232, 0.3053, 0.6921], ["Ga", 0.9001, 0.4436, 0.7127], ["O", 0.8688, 0.4606, 0.8132], ["O", 0.3338, 0.5054, 0.6925], ["O", 0.6308, 0.8054, 0.9638], ["O", 0.163, 0.8085, 0.6361], ["O", 0.4211, 0.0952, 0.8646], ["N", 0.4199, 0.2476, 0.7867], ["Ga", 0.7749, 0.4125, 0.8963], ["Ga", 0.369, 0.6077, 0.8576], ["Ga", 0.3271, 0.5022, 0.6521], ["N", 0.0228, 0.9631, 0.7203], ["Ga", 0.8609, 0.2383, 0.769], ["O", 0.8313, 0.1782, 0.6344], ["B", 0.1725, 0.0768, 0.6477], ["O", 0.5213, 0.1695, 0.6771], ["N", 0.0635, 0.9851, 0.793], ["B", 0.6925, 0.9305, 0.6662], ["Ga", 0.5411, 0.1803, 0.8006], ["O", 0.6515, 0.0908, 0.7204], ["N", 0.8975, 0.2383, 0.811], ["Ga", 0.6486, 0.1491, 0.9396], ["O", 0.1121, 0.1135, 0.8432], ["B", 0.2445, 0.1204, 0.9381], ["B", 0.8153, 0.3116, 0.8194], ["Ga", 0.0089, 0.3797, 0.9457], ["Ga", 0.1283, 0.3722, 0.8173], ["N", 0.1565, 0.9062, 0.8281], ["B", 0.4958, 0.7268, 0.9501], ["O", 0.3152, 0.1394, 0.9641], ["O", 0.4913, 0.7121, 0.9196], ["Ga", 0.7998, 0.7794, 0.6624], ["O", 0.4868, 0.5031, 0.6363], ["N", 0.8482, 0.0317, 0.8477], ["O", 0.9585, 0.4331, 0.7537], ["O", 0.4483, 0.9774, 0.8115], ["Ga", 0.0748, 0.3667, 0.8857], ["Ga", 0.9655, 0.6293, 0.66], ["Ga", 0.3489, 0.851, 0.6548], ["Ga", 0.6683, 0.6689, 0.8916], ["O", 0.3546, 0.9293, 0.9138]]}, "structure_after_r2scan": {"lattice_angstrom": [[9.228, 5.328, 0.0], [-9.228, 5.328, 0.0], [0.0, 0.0, 45.706]], "sites_fractional": [["Si", 0.9987, 0.4975, 0.5986], ["Si", 0.1663, 0.8283, 0.5995], ["Si", 0.0067, 0.0023, 0.5988], ["Si", 0.1652, 0.3345, 0.5998], ["Si", 0.3357, 0.6681, 0.5993], ["Si", 0.3295, 0.1648, 0.5974], ["Si", 0.5002, 0.5, 0.6005], ["Si", 0.6728, 0.837, 0.6032], ["Si", 0.5007, 0.0033, 0.5987], ["Si", 0.6613, 0.3249, 0.599], ["Si", 0.8334, 0.6649, 0.599], ["Si", 0.8325, 0.1664, 0.5993], ["C", 0.1669, 0.6639, 0.5856], ["C", 0.3305, 0.9973, 0.5851], ["C", 0.1664, 0.1694, 0.5846], ["C", 0.3343, 0.5009, 0.5861], ["C", 0.5035, 0.835, 0.5872], ["C", 0.4988, 0.3329, 0.586], ["C", 0.6677, 0.6681, 0.5873], ["C", 0.8367, 0.0003, 0.5869], ["C", 0.6671, 0.1649, 0.5845], ["C", 0.8303, 0.4965, 0.5864], ["C", 0.0009, 0.8317, 0.586], ["C", 0.999, 0.3327, 0.5853], ["Si", 0.1669, 0.666, 0.5443], ["Si", 0.3323, 0.999, 0.5442], ["Si", 0.1662, 0.1674, 0.544], ["Si", 0.3333, 0.5001, 0.5447], ["Si", 0.5013, 0.8336, 0.5452], ["Si", 0.4997, 0.3335, 0.5446], ["Si", 0.6667, 0.6674, 0.5453], ["Si", 0.8337, 0.9998, 0.545], ["Si", 0.6667, 0.1662, 0.544], ["Si", 0.8323, 0.4988, 0.5446], ["Si", 0.0004, 0.8332, 0.5445], ["Si", 0.9999, 0.3331, 0.5443], ["C", 0.1667, 0.5, 0.5308], ["C", 0.3333, 0.8333, 0.5308], ["C", 0.1667, 1.0, 0.5308], ["C", 0.3333, 0.3333, 0.5308], ["C", 0.5, 0.6667, 0.5308], ["C", 0.5, 0.1667, 0.5308], ["C", 0.6667, 0.5, 0.5308], ["C", 0.8333, 0.8333, 0.5308], ["C", 0.6667, 1.0, 0.5308], ["C", 0.8333, 0.3333, 0.5308], ["C", 0.0, 0.6667, 0.5308], ["C", 0.0, 0.1667, 0.5308], ["Si", 0.1667, 0.5, 0.4894], ["Si", 0.3333, 0.8333, 0.4894], ["Si", 0.1667, 1.0, 0.4894], ["Si", 0.3333, 0.3333, 0.4894], ["Si", 0.5, 0.6667, 0.4894], ["Si", 0.5, 0.1667, 0.4894], ["Si", 0.6667, 0.5, 0.4894], ["Si", 0.8333, 0.8333, 0.4894], ["Si", 0.6667, 1.0, 0.4894], ["Si", 0.8333, 0.3333, 0.4894], ["Si", 0.0, 0.6667, 0.4894], ["Si", 0.0, 0.1667, 0.4894], ["C", 0.1667, 0.6667, 0.4756], ["C", 0.3333, 0.0, 0.4756], ["C", 0.1667, 0.1667, 0.4756], ["C", 0.3333, 0.5, 0.4756], ["C", 0.5, 0.8333, 0.4756], ["C", 0.5, 0.3333, 0.4756], ["C", 0.6667, 0.6667, 0.4756], ["C", 0.8333, 0.0, 0.4756], ["C", 0.6667, 0.1667, 0.4756], ["C", 0.8333, 0.5, 0.4756], ["C", 0.0, 0.8333, 0.4756], ["C", 0.0, 0.3333, 0.4756], ["Si", 0.1667, 0.6667, 0.4343], ["Si", 0.3333, 0.0, 0.4343], ["Si", 0.1667, 0.1667, 0.4343], ["Si", 0.3333, 0.5, 0.4343], ["Si", 0.5, 0.8333, 0.4343], ["Si", 0.5, 0.3333, 0.4343], ["Si", 0.6667, 0.6667, 0.4343], ["Si", 0.8333, 0.0, 0.4343], ["Si", 0.6667, 0.1667, 0.4343], ["Si", 0.8333, 0.5, 0.4343], ["Si", 0.0, 0.8333, 0.4343], ["Si", 0.0, 0.3333, 0.4343], ["C", 1.0, 0.5, 0.4207], ["C", 0.1667, 0.8333, 0.4207], ["C", 0.0, 0.0, 0.4207], ["C", 0.1667, 0.3333, 0.4207], ["C", 0.3333, 0.6667, 0.4207], ["C", 0.3333, 0.1667, 0.4207], ["C", 0.5, 0.5, 0.4207], ["C", 0.6667, 0.8333, 0.4207], ["C", 0.5, 1.0, 0.4207], ["C", 0.6667, 0.3333, 0.4207], ["C", 0.8333, 0.6667, 0.4207], ["C", 0.8333, 0.1667, 0.4207], ["Si", 1.0, 0.5, 0.3792], ["Si", 0.1667, 0.8333, 0.3792], ["Si", 0.0, 0.0, 0.3792], ["Si", 0.1667, 0.3333, 0.3792], ["Si", 0.3333, 0.6667, 0.3792], ["Si", 0.3333, 0.1667, 0.3792], ["Si", 0.5, 0.5, 0.3792], ["Si", 0.6667, 0.8333, 0.3792], ["Si", 0.5, 1.0, 0.3792], ["Si", 0.6667, 0.3333, 0.3792], ["Si", 0.8333, 0.6667, 0.3792], ["Si", 0.8333, 0.1667, 0.3792], ["C", 0.1667, 0.6667, 0.3654], ["C", 0.3333, 0.0, 0.3654], ["C", 0.1667, 0.1667, 0.3654], ["C", 0.3333, 0.5, 0.3654], ["C", 0.5, 0.8333, 0.3654], ["C", 0.5, 0.3333, 0.3654], ["C", 0.6667, 0.6667, 0.3654], ["C", 0.8333, 0.0, 0.3654], ["C", 0.6667, 0.1667, 0.3654], ["C", 0.8333, 0.5, 0.3654], ["C", 0.0, 0.8333, 0.3654], ["C", 0.0, 0.3333, 0.3654], ["H", 0.1667, 0.6667, 0.342], ["H", 0.3333, 0.0, 0.342], ["H", 0.1667, 0.1667, 0.342], ["H", 0.3333, 0.5, 0.342], ["H", 0.5, 0.8333, 0.342], ["H", 0.5, 0.3333, 0.342], ["H", 0.6667, 0.6667, 0.342], ["H", 0.8333, 0.0, 0.342], ["H", 0.6667, 0.1667, 0.342], ["H", 0.8333, 0.5, 0.342], ["H", 0.0, 0.8333, 0.342], ["H", 0.0, 0.3333, 0.342], ["Si", 0.0064, 0.5116, 0.9991], ["Si", 0.1658, 0.8319, 0.0029], ["Si", 0.9986, 0.9987, 0.9982], ["Si", 0.1632, 0.3299, 0.9992], ["Si", 0.3381, 0.6683, 0.0013], ["Si", 0.3313, 0.163, 0.0006], ["Si", 0.4972, 0.4973, 0.0001], ["Si", 0.6601, 0.8297, 0.0002], ["Si", 0.5005, 0.0003, 0.0006], ["Si", 0.6665, 0.3347, 0.0018], ["Si", 0.8331, 0.6702, 0.9999], ["Si", 0.8335, 0.1741, 0.9984], ["C", 0.1713, 0.6685, 0.015], ["C", 0.3337, 0.9993, 0.0143], ["C", 0.1649, 0.1644, 0.0132], ["C", 0.3314, 0.4975, 0.0134], ["C", 0.5003, 0.8354, 0.0149], ["C", 0.498, 0.3314, 0.014], ["C", 0.6643, 0.6662, 0.0141], ["C", 0.8311, 0.0019, 0.011], ["C", 0.6671, 0.1682, 0.0139], ["C", 0.8348, 0.5029, 0.0134], ["C", 0.9992, 0.8351, 0.0142], ["C", 0.9998, 0.3378, 0.0126], ["Si", 0.1675, 0.6662, 0.0556], ["Si", 0.3335, 0.9998, 0.0554], ["Si", 0.1661, 0.1658, 0.0547], ["Si", 0.3329, 0.4992, 0.0549], ["Si", 0.5, 0.8337, 0.0556], ["Si", 0.4993, 0.333, 0.0552], ["Si", 0.6661, 0.6665, 0.055], ["Si", 0.8328, 0.0004, 0.0541], ["Si", 0.6671, 0.1668, 0.0552], ["Si", 0.834, 0.5006, 0.0549], ["Si", 0.9994, 0.8338, 0.0552], ["Si", 0.9997, 0.3343, 0.0544], ["C", 0.1667, 0.5, 0.0687], ["C", 0.3333, 0.8333, 0.0687], ["C", 0.1667, 1.0, 0.0687], ["C", 0.3333, 0.3333, 0.0687], ["C", 0.5, 0.6667, 0.0687], ["C", 0.5, 0.1667, 0.0687], ["C", 0.6667, 0.5, 0.0687], ["C", 0.8333, 0.8333, 0.0687], ["C", 0.6667, 1.0, 0.0687], ["C", 0.8333, 0.3333, 0.0687], ["C", 0.0, 0.6667, 0.0687], ["C", 0.0, 0.1667, 0.0687], ["Si", 0.1667, 0.5, 0.1102], ["Si", 0.3333, 0.8333, 0.1102], ["Si", 0.1667, 1.0, 0.1102], ["Si", 0.3333, 0.3333, 0.1102], ["Si", 0.5, 0.6667, 0.1102], ["Si", 0.5, 0.1667, 0.1102], ["Si", 0.6667, 0.5, 0.1102], ["Si", 0.8333, 0.8333, 0.1102], ["Si", 0.6667, 1.0, 0.1102], ["Si", 0.8333, 0.3333, 0.1102], ["Si", 0.0, 0.6667, 0.1102], ["Si", 0.0, 0.1667, 0.1102], ["C", 0.1667, 0.6667, 0.124], ["C", 0.3333, 0.0, 0.124], ["C", 0.1667, 0.1667, 0.124], ["C", 0.3333, 0.5, 0.124], ["C", 0.5, 0.8333, 0.124], ["C", 0.5, 0.3333, 0.124], ["C", 0.6667, 0.6667, 0.124], ["C", 0.8333, 0.0, 0.124], ["C", 0.6667, 0.1667, 0.124], ["C", 0.8333, 0.5, 0.124], ["C", 0.0, 0.8333, 0.124], ["C", 0.0, 0.3333, 0.124], ["Si", 0.1667, 0.6667, 0.1653], ["Si", 0.3333, 0.0, 0.1653], ["Si", 0.1667, 0.1667, 0.1653], ["Si", 0.3333, 0.5, 0.1653], ["Si", 0.5, 0.8333, 0.1653], ["Si", 0.5, 0.3333, 0.1653], ["Si", 0.6667, 0.6667, 0.1653], ["Si", 0.8333, 0.0, 0.1653], ["Si", 0.6667, 0.1667, 0.1653], ["Si", 0.8333, 0.5, 0.1653], ["Si", 0.0, 0.8333, 0.1653], ["Si", 0.0, 0.3333, 0.1653], ["C", 1.0, 0.5, 0.1789], ["C", 0.1667, 0.8333, 0.1789], ["C", 0.0, 0.0, 0.1789], ["C", 0.1667, 0.3333, 0.1789], ["C", 0.3333, 0.6667, 0.1789], ["C", 0.3333, 0.1667, 0.1789], ["C", 0.5, 0.5, 0.1789], ["C", 0.6667, 0.8333, 0.1789], ["C", 0.5, 1.0, 0.1789], ["C", 0.6667, 0.3333, 0.1789], ["C", 0.8333, 0.6667, 0.1789], ["C", 0.8333, 0.1667, 0.1789], ["Si", 1.0, 0.5, 0.2204], ["Si", 0.1667, 0.8333, 0.2204], ["Si", 0.0, 0.0, 0.2204], ["Si", 0.1667, 0.3333, 0.2204], ["Si", 0.3333, 0.6667, 0.2204], ["Si", 0.3333, 0.1667, 0.2204], ["Si", 0.5, 0.5, 0.2204], ["Si", 0.6667, 0.8333, 0.2204], ["Si", 0.5, 1.0, 0.2204], ["Si", 0.6667, 0.3333, 0.2204], ["Si", 0.8333, 0.6667, 0.2204], ["Si", 0.8333, 0.1667, 0.2204], ["C", 0.1667, 0.6667, 0.2341], ["C", 0.3333, 0.0, 0.2341], ["C", 0.1667, 0.1667, 0.2341], ["C", 0.3333, 0.5, 0.2341], ["C", 0.5, 0.8333, 0.2341], ["C", 0.5, 0.3333, 0.2341], ["C", 0.6667, 0.6667, 0.2341], ["C", 0.8333, 0.0, 0.2341], ["C", 0.6667, 0.1667, 0.2341], ["C", 0.8333, 0.5, 0.2341], ["C", 0.0, 0.8333, 0.2341], ["C", 0.0, 0.3333, 0.2341], ["H", 0.1667, 0.6667, 0.2576], ["H", 0.3333, 0.0, 0.2576], ["H", 0.1667, 0.1667, 0.2576], ["H", 0.3333, 0.5, 0.2576], ["H", 0.5, 0.8333, 0.2576], ["H", 0.5, 0.3333, 0.2576], ["H", 0.6667, 0.6667, 0.2576], ["H", 0.8333, 0.0, 0.2576], ["H", 0.6667, 0.1667, 0.2576], ["H", 0.8333, 0.5, 0.2576], ["H", 0.0, 0.8333, 0.2576], ["H", 0.0, 0.3333, 0.2576], ["O", 0.198, 0.4158, 0.9167], ["O", 0.3252, 0.7014, 0.7608], ["O", 0.7041, 0.9687, 0.8068], ["O", 0.1198, 0.1997, 0.7024], ["O", 0.7035, 0.5059, 0.8191], ["O", 0.2418, 0.292, 0.791], ["Ga", 0.316, 0.3158, 0.709], ["N", 0.0364, 0.5464, 0.9611], ["N", 0.6085, 0.1964, 0.9074], ["O", 0.8449, 0.6644, 0.6352], ["B", 0.1545, 0.0074, 0.8218], ["O", 0.042, 0.7212, 0.7832], ["O", 0.9507, 0.1283, 0.7495], ["O", 0.6373, 0.2917, 0.6343], ["B", 0.8054, 0.4915, 0.8339], ["Ga", 0.6404, 0.3527, 0.6929], ["Ga", 0.3469, 0.9019, 0.8441], ["O", 0.7086, 0.2343, 0.8301], ["B", 0.5938, 0.9615, 0.7109], ["O", 0.7174, 0.7073, 0.6952], ["O", 0.4931, 0.1436, 0.7404], ["O", 0.6622, 0.3343, 0.9651], ["B", 0.4128, 0.1889, 0.7558], ["O", 0.0421, 0.0082, 0.6348], ["N", 0.8432, 0.8183, 0.9007], ["B", 0.4937, 0.0854, 0.8918], ["O", 0.6784, 0.9901, 0.8902], ["B", 0.2631, 0.8929, 0.9193], ["O", 0.5087, 0.8708, 0.732], ["O", 0.3668, 0.6791, 0.9654], ["Ga", 0.8251, 0.9626, 0.8818], ["O", 0.4697, 0.7436, 0.8036], ["B", 0.4456, 0.7355, 0.7428], ["O", 0.3415, 0.6749, 0.6365], ["O", 0.3015, 0.8264, 0.6917], ["O", 0.4554, 0.4388, 0.8155], ["O", 0.1931, 0.0619, 0.6767], ["Ga", 0.5424, 0.5938, 0.7065], ["O", 0.2954, 0.1929, 0.7423], ["O", 0.9939, 0.9893, 0.9623], ["O", 0.1037, 0.7676, 0.7239], ["B", 0.118, 0.6926, 0.9502], ["Ga", 0.0896, 0.0548, 0.7568], ["O", 0.695, 0.4894, 0.9103], ["O", 0.257, 0.2318, 0.9249], ["Ga", 0.8819, 0.8289, 0.9405], ["O", 0.4989, 0.4898, 0.9642], ["O", 0.8252, 0.4899, 0.6836], ["B", 0.0357, 0.0933, 0.8541], ["Ga", 0.5017, 0.8409, 0.8968], ["B", 0.8367, 0.0597, 0.8202], ["O", 0.9352, 0.3611, 0.9035], ["N", 0.5814, 0.5923, 0.8557], ["O", 0.5141, 0.4033, 0.7091], ["O", 0.9839, 0.7862, 0.6814], ["Ga", 0.6638, 0.5009, 0.9493], ["Ga", 0.0478, 0.5604, 0.7837], ["O", 0.5899, 0.9161, 0.6825], ["O", 0.1574, 0.8121, 0.9675], ["O", 0.9935, 0.4928, 0.6353], ["N", 0.2095, 0.432, 0.8529], ["Ga", 0.9077, 0.1331, 0.7094], ["B", 0.557, 0.1589, 0.6494], ["B", 0.1082, 0.8458, 0.7981], ["B", 0.5844, 0.5139, 0.8307], ["B", 0.5568, 0.8946, 0.8066], ["B", 0.6465, 0.1923, 0.7398], ["O", 0.3067, 0.1517, 0.6331], ["O", 0.8296, 0.205, 0.9617], ["B", 0.1093, 0.0644, 0.699], ["O", 0.0946, 0.5903, 0.6921], ["N", 0.6992, 0.8488, 0.6407], ["N", 0.1402, 0.3162, 0.9626], ["O", 0.8221, 0.5078, 0.863], ["O", 0.1761, 0.7442, 0.922], ["B", 0.1744, 0.7288, 0.7029], ["O", 0.8414, 0.999, 0.6804], ["O", 0.4893, 0.6385, 0.7411], ["N", 0.8268, 0.667, 0.9626], ["N", 0.1616, 0.344, 0.6375], ["N", 0.4958, 0.0181, 0.6359], ["B", 0.2112, 0.3213, 0.9361], ["B", 0.38, 0.3188, 0.7977], ["B", 0.0344, 0.8298, 0.7096], ["O", 0.399, 0.7648, 0.8615], ["O", 0.7284, 0.3357, 0.7281], ["O", 0.6954, 0.1852, 0.7699], ["B", 0.3376, 0.6689, 0.7886], ["O", 0.2091, 0.5619, 0.8013], ["Ga", 0.9906, 0.3228, 0.6527], ["O", 0.2268, 0.9971, 0.9227], ["O", 0.0255, 0.1462, 0.8814], ["O", 0.5129, 0.0063, 0.9649], ["O", 0.9455, 0.3044, 0.6924], ["Ga", 0.9244, 0.4444, 0.7124], ["O", 0.9047, 0.4559, 0.8171], ["O", 0.3476, 0.4936, 0.692], ["O", 0.6308, 0.8066, 0.9639], ["O", 0.1672, 0.8078, 0.6357], ["O", 0.4505, 0.0743, 0.8637], ["N", 0.4406, 0.2311, 0.7865], ["Ga", 0.7655, 0.3699, 0.8943], ["Ga", 0.3973, 0.5832, 0.8563], ["Ga", 0.3307, 0.4984, 0.6518], ["N", 0.037, 0.9571, 0.7205], ["Ga", 0.8895, 0.2352, 0.769], ["O", 0.8336, 0.1767, 0.6347], ["B", 0.1786, 0.0753, 0.6474], ["O", 0.5394, 0.1727, 0.6783], ["N", 0.0998, 0.9766, 0.792], ["B", 0.7081, 0.9334, 0.666], ["Ga", 0.5677, 0.1703, 0.8008], ["O", 0.6919, 0.0997, 0.7205], ["N", 0.9267, 0.2309, 0.8109], ["Ga", 0.6464, 0.1661, 0.9459], ["O", 0.1592, 0.1049, 0.8426], ["B", 0.2682, 0.1238, 0.9384], ["B", 0.8452, 0.303, 0.8204], ["Ga", 0.0205, 0.3813, 0.9437], ["Ga", 0.1546, 0.3587, 0.8162], ["N", 0.1841, 0.8878, 0.8266], ["B", 0.4949, 0.7262, 0.9505], ["O", 0.3302, 0.1458, 0.9651], ["O", 0.4893, 0.7035, 0.9208], ["Ga", 0.8146, 0.7842, 0.6619], ["O", 0.491, 0.5025, 0.6361], ["N", 0.8949, 0.0098, 0.841], ["O", 0.986, 0.4275, 0.7543], ["O", 0.4804, 0.9674, 0.8099], ["Ga", 0.0881, 0.3475, 0.8841], ["Ga", 0.9748, 0.6284, 0.6591], ["Ga", 0.3514, 0.85, 0.6537], ["Ga", 0.7228, 0.6373, 0.8852], ["O", 0.4039, 0.9436, 0.9076]]}, "definitions": "The barrier for holes is the channel's valence edge less the insulator's, and that for electrons is the insulator's conduction edge less the channel's. By our own rule, the glass's valence edge passes over one filled level for every 20 anions, which in oxides usually puts it 0.2 to 0.7 eV under the highest, and with nitrogen can put it further. Its conduction edge passes over up to as many empty levels that are spread over fewer than ten atoms.", "run_times": ["r²SCAN and HSE06 on the channel's crystal (8 atoms): 8 s on 16 vCPUs (Intel Xeon).", "melt, quench and vibrations of the glass with PET-MAD, 6 runs (132 atoms): 2,709 to 4,520 s each on 4 vCPUs (AMD EPYC).", "r²SCAN relaxation of the glass in the DFT code, 6 runs (132 atoms): 322 to 1,411 s each on 16 vCPUs (Intel Xeon).", "levels of the glass in the DFT code, once with HSE06 and twice with dielectric-dependent PBE0, 6 runs (132 atoms): 458 to 920 s each on 16 vCPUs (Intel Xeon).", "melt and quench of the insulator on the channel with PET-MAD, 10 runs (302 atoms): 1,261 to 3,010 s each on 16 vCPUs (AMD EPYC, Intel Xeon).", "r²SCAN relaxation of the stack in the DFT code, 10 runs (398 atoms): 265 to 809 s each on 16 vCPUs (Intel Xeon)."]}